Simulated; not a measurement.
{"formula": "Cs4RhO5", "space_group": "I4", "property": "Bader charges", "method": {"name": "r²SCAN, with Bader's analysis of the density", "program": "our DFT code", "known_error": "In our tests on over 100 crystals, our DFT code's and VASP's mean charges of an element differed by 0.01 e in the median, and by about 0.3 e at most, in perchlorates, where our DFT code's match a calculation with all the electrons."}, "notes": ["Sites are numbered by element in the order of the structure's list, and are given only where an element's atoms differ by 0.05 e or more.", "A Bader charge is not an oxidation state: in a salt it's usually smaller, and in an alloy it also counts how the atoms share the space.", "Our own script averages the atoms' charges, and gives any maximum of the density on a bond between two like atoms of a non-metal or metalloid to those atoms.", "The remaining notes are on the crystal's structure and ground state.", "r²SCAN can choose the wrong magnetic order, or give one to a crystal that really has none."], "caution": "The crystal's structure or ground state is in some doubt; see the notes after the results.", "values": {"mean_charges_e": {"Cs": 0.84, "Rh": 1.83, "O": -1.04}, "charges_of_unlike_sites_e": {"O1": -0.94, "O2": -1.06}, "mean_basin_volumes_Å3": {"Cs": 34.0, "Rh": 12.6, "O": 16.2}}, "structure": {"cell": {"a": 8.834, "c": 5.884}, "sites": [["Cs", "8c", 0.105, 0.2986, 0], ["Rh", "2a", 0, 0, 0.4517], ["O", "2a", 0, 0, 0.1401], ["O", "8c", 0.0686, 0.2027, 0.5027]], "relaxed_in": "r²SCAN", "starting_structure": "a calculated one from the Alexandria database"}, "ground_state": {"method": "r²SCAN", "program": "our DFT code", "energy_above_hull_meV_per_atom": 26, "magnetic_order": "antiferromagnetic"}, "notes_on_the_results": {"notes": ["The remaining notes are on the crystal's structure and ground state.", "Without a U, the gap in r²SCAN of a compound with moments on an open d shell can be several times too narrow.", "The ground state leaves out spin–orbit coupling, which is strong on Rh, and can change or remove the moments, and with them the order and any gap."]}, "run_times": {"this_property": ["Our DFT code, r²SCAN single point with Bader charges (20 atoms, 90 k-points, spin-polarised): 22 s on 16 vCPUs (AMD EPYC)."]}}